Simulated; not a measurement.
{"title": "A matched pair for the selective deposition of Ru: Ru(EtCp)₂, with SiMe₃(NMe₂) as the inhibitor, on H-covered Co and on SiOCH", "precursor": "Ru(EtCp)₂ [bis(ethylcyclopentadienyl)ruthenium]", "inhibitor": "SiMe₃(NMe₂) [(dimethylamino)trimethylsilane]", "co-reactant": "H₂ [hydrogen]", "series": ["Selective deposition: Ru(EtCp)₂ [bis(ethylcyclopentadienyl)ruthenium], after SiMe₃(NMe₂) [(dimethylamino)trimethylsilane], on two surfaces. The first is each member in turn, and the second is methylated amorphous SiO₂ (a model of SiOCH), with 2.8 Si–CH₃ and 1.4 OH per nm²"], "method": "Plane-wave PAW DFT, on periodic slabs. Learned potentials quenched any glass and proposed the poses and paths, and r²SCAN+rVV10 refined the lowest, so it gives the structures, bond lengths and charges. The other functionals' energies are single points on those structures, with hybrids only where the slab has a gap. A lower pose or path may exist, and only a few sorts of first reaction were searched. On a layer those were up to three sorts at what is left of the surface, and one attack on the inhibitor.", "known_errors": "Such calculations failed our test of whether they predict a measured selectivity. A kinetic rule, which we fixed beforehand, turned their energies into a call of growth on one surface, on the other, or with no selectivity. It was right for 22 of 50 published cases (44%), where always saying “no selectivity” is right for 25. Of the 25 selective cases it got 6 and had 3 backwards, and it called 9 of the other 25 selective. Where all the functionals agreed it was right for 19 of 38. On 24 further cases it got 11, as does that same guess. This tests the slabs, the energies and that rule together, and says nothing of any one energy's accuracy. The simpler comparisons of rates that are given here weren't tested themselves, and neither they nor the methods' agreement should be read as a forecast of whether or where a film grows. Each surface is one small, ideal patch, which is taken to stay as it is. A rate is that of the most reactive site that was found, however scarce, so a face with few such sites can seem as reactive as one with many. Steps, grain boundaries, dirt, later reactions, the precursor's decomposition in the gas and the growth of nuclei are left out, so a ratio of first steps' rates isn't a film's selectivity. This method's transition states missed our check against measurements: r²SCAN+rVV10 put 18 of 19, mostly of small molecules on silicon and metals, lower against the gas than experiments do, and was off by 0.38 eV on average (76% of their mean size, or 3.7 decades in a rate at 250 °C), and rev-vdW-DF2 by 0.30 eV (59%). A second check judged r²SCAN+rVV10's mean errors by pass marks that we fixed beforehand. Its measurements are mostly of small molecules, and its desorptions mostly of weakly bound ones, near 200 K. The 55 free-energy barriers to desorption from metals were 22% off, mostly too high, which passes, but is no better than guessing one value for all (rev-vdW-DF2 was 30% off, mostly too low, and misses). Without Au and Ag r²SCAN+rVV10's error is 32%, which would miss. The 31 on bare oxides and graphite were 18% off, which passes (rev-vdW-DF2 was 29% off, and misses). The 20 prefactors of desorption were 1.5 decades off, mostly too high, which only just passes, but is no better than guessing one value for all. The 16 free-energy barriers to a first reaction on metals were 26% off, mostly too low, which misses (rev-vdW-DF2 was 26% off, mostly too low, and misses). The 14 free-energy barriers to a layer's decomposition on metals were 51% off, mostly too high, which misses, and is no better than guessing one value for all (rev-vdW-DF2 was 50% off, and misses). The worst was four times too high, in a perfect layer that left its fragments no free site, and 3 more layers gave no value. The 10 chances that a precursor reacts at a collision were 4.2 decades off, too high in 8, which misses, and is no better than guessing one value for all (rev-vdW-DF2 was 4.0 decades off, too high in 8, and misses). About half of those references are our estimates from the dose that saturates a face, whereas the calculation is for its best site. The 12 chances that H₂ or CH₄ reacts at a collision with a metal were 1.6 decades off, too high in 12, which passes (rev-vdW-DF2 was 1.0 decades off, too high in 10, and passes). The 43 full layers' densities were 27% off, which misses. On metals the outcome was right for 42 of 43 molecules that react on heating, and 18 of 27 that leave whole, which misses. Another 5 of its slowest cases hadn't ended. No rate was checked for a precursor of Mo, Ru or Hf, on a native oxide, or for any precursor on a layer. The SiOCH slab may not be in its lowest form. ", "definitions": "Energies are electronic ones, in eV, with no zero-point term. A binding energy, a top and a reaction energy count from the surface and the molecule apart, and are negative where they lie lower. A reaction's top is its highest saddle, or what stands in for one, and its products may lie higher still. Its barrier is that top above the whole molecule's bound state, as it's given. No barrier was searched between that state and the gas or a path's start, so the desorption barrier is taken as the binding's size. A reaction's values are those of the site where its path was followed, and its product may lie lower at another. A table of the fastest reaction's rates takes each method's own fastest at each temperature. But on a layer each reaction's way in from the gas was followed too, and gives the top where it's the harder step. A layer's loss counts from the intact layer, with any co-reactant apart. It's that of one of the better-held molecules, so a weaker one may go sooner, and the last ones later. A method that has no value for it is given r²SCAN+rVV10's in the fates. Those and the uptakes are a freshly dosed layer's, before any co-reactant. A star marks what is bound to the surface, and ·H a molecule or ligand that has taken up a hydrogen.", "rates": {"about": "Rates are by transition-state theory, from each named method's energies on r²SCAN+rVV10's structures, with a value for each temperature. The spread is the range of the methods' logarithms. rev-vdW-DF2 and optB88-vdW are close kin, so their agreement shows little. Gases are ideal, with their translation, rigid rotation, symmetry number and spin. Calculated vibrations are r²SCAN+rVV10's harmonic ones, of the whole molecule and of the surface's light atoms that it engages. A small imaginary one counts as real, and any under 50 cm⁻¹ is raised to that. Estimated vibrations come from a rule of ours, which turns a gas's rigid motions into soft vibrations and is fitted to calculated ones, so their prefactors are only typical ones. On 919 calculated states, most of them outside that fit, it misses the free energy's thermal part by 12% on average (about 13-fold in a rate at 280 °C), and by far more with bulky ligands, so it's shifted to match a like calculated state where there is one. For a bulky precursor that is bonded or reacting on an insulator's layer, that shift instead comes from fits of ours to how tightly its structure is held, made on about 4,000 calculated states. With each face left out in turn, they miss those states' thermal part by 5% on average (about threefold in a rate at 250 °C). They're less sure in the most crowded states, and at a top that is no saddle. Every site is taken to cover 0.2 nm², to match the calculated one, to ignore its neighbours and to trap each molecule that strikes it while it's empty. Desorption follows from that by detailed balance. “At once” marks a constant over kT/h, about 10¹³ s⁻¹, where this theory fails and no spread is given. A reaction's rate is how fast an unreacted site is converted for good, if that were its only reaction. A product can fall back until its by-product leaves, or until a further step uses it up, which is assumed to take a second. Only the time that a site spends unreacted is counted, so a rate can exceed that step's. A layer's group that leaves as a molecule counts as lost only once it's in the gas. An H atom that splits off an arriving molecule on a metal is assumed not to return. The rate includes the wait for a molecule, so it can't exceed the collisions, and methods that all reach that limit may still differ on the barrier. Tunnelling, other conformers and a weakly bound molecule's free gliding are left out, so the spread isn't the whole error. These are single steps on an ideal face, and not rates of growth.", "celsius": [150, 250, 350], "pressures_Pa": {"precursor": 10, "inhibitor": 100, "co-reactant": 100}}, "surfaces": {"H-covered Co": {"is": "Co(0001), with a full layer of H in fcc hollows", "work_function_eV": {"r²SCAN+rVV10": 4.83}}, "SiOCH": {"is": "methylated amorphous SiO₂ (a model of SiOCH), with 2.8 Si–CH₃ and 1.4 OH per nm²", "note": "This is one patch of 1.5 nm² of one glass, whose sites differ from each other and from other patches'. It has strained small rings, and hollows about 5 Å deep. Its methyls are all on top, where a real low-k film also has them inside, and often pores.", "slab's_band_edges_from_the_vacuum_eV": {"r²SCAN+rVV10": {"highest_filled": -7.73, "lowest_empty": -1.43}, "HSE06-D3(BJ)": {"highest_filled": -8.57, "lowest_empty": -1.24}}}}, "precursor_on_the_clean_surfaces": {"H-covered Co": {"cell": "0.84 nm², 80 atoms before the gas, 3×3 k-points and 510 eV", "doubts": ["A ligand's leaving with one of the face's H wasn't among the sorts that were searched, and its top might be lower.", "Some of these results are doubtful; see the notes after them."], "whole_molecule": {"held_by": "no bond or hydrogen bond, going by distances", "shortest_distances_Å": {"its H to the face's Co": 2.81}, "bader_charge_of_the_bound_molecule_e": 0.03, "binding_energy_eV": {"r²SCAN+rVV10": -0.97, "rev-vdW-DF2": -0.9, "optB88-vdW": -1.18, "spread": "0.28 eV (29%)"}, "vibrations": "calculated", "desorption": {"log10_prefactor_per_second_at_250_C": 17.1, "log10_rate_constant_per_second": {"r²SCAN+rVV10": [6.6, 8.6, 10.0], "rev-vdW-DF2": [7.5, 9.3, 10.6], "optB88-vdW": [4.1, 6.6, 8.2], "spread": [3.4, 2.7, 2.4]}}}, "fastest_reaction_by_r²SCAN+rVV10_at_250_C": {"equation": "Ru(EtCp)₂ → C₁₄H₁₇Ru* + H*, by C–H scission", "doubts": ["Some of these results are doubtful; see the notes after them."], "sort": "scission of one of its C–H bonds", "lengths_at_its_top_Å": {"C–H, parting": 1.86}, "bader_charge_of_the_gas's_atoms_at_its_end_e": -0.3, "barrier_eV": {"r²SCAN+rVV10": 1.98, "rev-vdW-DF2": 2.04, "optB88-vdW": 2.15, "spread": "0.17 eV (9%)"}, "top_eV": {"r²SCAN+rVV10": 1.01, "rev-vdW-DF2": 1.14, "optB88-vdW": 0.96, "spread": "0.18 eV (18%)"}, "reaction_energy_eV": {"r²SCAN+rVV10": 0.96, "rev-vdW-DF2": 1.09, "optB88-vdW": 0.91, "spread": "0.18 eV (19%)"}, "vibrations": "calculated", "log10_prefactor_per_second_at_250_C": 12.6, "notes_on_the_results": {"doubts": ["By r²SCAN+rVV10 at 250 °C its H could return within a second, so its rate holds only if that H is carried off.", "On its path the molecule comes near its periodic image, so the values include that contact."]}}, "log10_rate_of_the_fastest_reaction_per_site_per_second": {"r²SCAN+rVV10": [-12.1, -10.0, -8.5], "rev-vdW-DF2": [-13.7, -11.2, -9.5], "optB88-vdW": [-11.9, -9.5, -8.1], "spread": [1.8, 1.7, 1.4]}, "other_reactions": [{"equation": "Ru(EtCp)₂ → Ru(EtCp)* + EtCp*", "doubts": ["Some of these results are doubtful; see the notes after them."], "r²SCAN+rVV10": {"reaction_energy_eV": 0.38}, "notes_on_the_results": {"doubts": ["At 250 °C its product mostly falls back.", "Its saddle is DFT's version of a proposed path's top, and wasn't joined to the reactants and the product, so a higher one may lie on the way.", "On its path the molecule comes near its periodic image, so the values include that contact."]}}], "notes_on_the_results": {"doubts": ["The bound molecule comes within 2.9 Å of its periodic image, so its energy includes that contact."]}}, "SiOCH": {"cell": "1.45 nm², 109 atoms before the gas, 1×1 k-points and 540 eV", "whole_molecule": {"held_by": "no bond or hydrogen bond, going by distances", "shortest_distances_Å": {"its C to the face's H": 2.1}, "bader_charge_of_the_bound_molecule_e": 0.03, "binding_energy_eV": {"r²SCAN+rVV10": -0.84, "rev-vdW-DF2": -0.77, "optB88-vdW": -1.1, "HSE06-D3(BJ)": -0.97, "ωB97M-V": -0.9, "spread": "0.33 eV (39%)"}, "vibrations": "calculated", "desorption": {"log10_prefactor_per_second_at_250_C": 17.3, "log10_rate_constant_per_second": {"r²SCAN+rVV10": [8.6, 10.3, 11.4], "rev-vdW-DF2": [9.3, 10.9, 11.9], "optB88-vdW": [5.5, 7.8, 9.3], "HSE06-D3(BJ)": [7.0, 9.0, 10.3], "ωB97M-V": [7.8, 9.6, 10.8], "spread": [3.8, 3.1, 2.6]}}}, "fastest_reaction_by_r²SCAN+rVV10_at_250_C": {"equation": "O–H* + Ru(EtCp)₂ → O–Ru(EtCp)* + EtCpH", "doubts": ["Some of these results are doubtful; see the notes after them."], "sort": "exchange of its EtCp with the face's O–H", "lengths_at_its_top_Å": {"O–H, parting": 1.24, "H–C, forming": 1.35, "Ru–O, forming": 2.17}, "barrier_eV": {"r²SCAN+rVV10": 2.02, "rev-vdW-DF2": 1.98, "optB88-vdW": 1.91, "HSE06-D3(BJ)": 2.21, "ωB97M-V": 2.35, "spread": "0.44 eV (22%)"}, "top_eV": {"r²SCAN+rVV10": 1.18, "rev-vdW-DF2": 1.2, "optB88-vdW": 0.81, "HSE06-D3(BJ)": 1.24, "ωB97M-V": 1.44, "spread": "0.63 eV (53%)"}, "reaction_energy_with_the_by_product_in_the_gas_eV": {"r²SCAN+rVV10": 1.98, "rev-vdW-DF2": 1.89, "optB88-vdW": 1.57, "HSE06-D3(BJ)": 1.96, "ωB97M-V": 2.02, "spread": "0.45 eV (23%)"}, "desorption_barrier_of_the_by_product_eV": {"r²SCAN+rVV10": 1.73, "rev-vdW-DF2": 1.62, "optB88-vdW": 1.71, "HSE06-D3(BJ)": 1.57, "ωB97M-V": 1.57, "spread": "0.16 eV (9%)"}, "vibrations": "calculated", "log10_prefactor_per_second_at_250_C": 12.2, "notes_on_the_results": {"doubts": ["A stretch of its way has no located saddle, and a higher one may lie there."]}}, "log10_rate_of_the_fastest_reaction_per_site_per_second": {"r²SCAN+rVV10": [-18.6, -14.5, -11.5], "rev-vdW-DF2": [-17.8, -13.6, -10.9], "optB88-vdW": [-13.9, -10.6, -8.3], "HSE06-D3(BJ)": [-18.7, -14.3, -11.4], "ωB97M-V": [-19.5, -15.1, -12.5], "spread": [5.6, 4.5, 4.2]}}}, "inhibitor_on_the_clean_surfaces": {"H-covered Co": {"cell": "0.84 nm², 80 atoms before the gas, 3×3 k-points and 510 eV", "doubts": ["A ligand's leaving with one of the face's H wasn't among the sorts that were searched, and its top might be lower."], "whole_molecule": {"held_by": "no bond or hydrogen bond, going by distances", "shortest_distances_Å": {"its H to the face's Co": 2.96}, "bader_charge_of_the_bound_molecule_e": 0.02, "binding_energy_eV": {"r²SCAN+rVV10": -0.64, "rev-vdW-DF2": -0.58, "optB88-vdW": -0.76, "spread": "0.18 eV (28%)"}, "vibrations": "calculated", "desorption": {"log10_prefactor_per_second_at_250_C": 16.7, "log10_rate_constant_per_second": {"r²SCAN+rVV10": [10.2, 11.5, 12.3], "rev-vdW-DF2": [10.9, 12.0, 12.8], "optB88-vdW": [8.8, 10.3, 11.3], "spread": [2.1, 1.7, 1.5]}}}, "fastest_reaction_by_r²SCAN+rVV10_at_250_C": {"equation": "SiMe₃(NMe₂) → C₅H₁₄NSi* + H*, by C–H scission", "doubts": ["Some of these results are doubtful; see the notes after them."], "sort": "scission of one of its C–H bonds", "lengths_at_its_top_Å": {"C–H, parting": 1.88}, "bader_charge_of_the_gas's_atoms_at_its_end_e": 0.13, "barrier_eV": {"r²SCAN+rVV10": 1.98, "rev-vdW-DF2": 1.87, "optB88-vdW": 1.96, "spread": "0.11 eV (6%)"}, "top_eV": {"r²SCAN+rVV10": 1.34, "rev-vdW-DF2": 1.29, "optB88-vdW": 1.19, "spread": "0.15 eV (11%)"}, "reaction_energy_eV": {"r²SCAN+rVV10": 1.06, "rev-vdW-DF2": 1.0, "optB88-vdW": 0.89, "spread": "0.17 eV (16%)"}, "vibrations": "calculated", "log10_prefactor_per_second_at_250_C": 12.7, "notes_on_the_results": {"doubts": ["By r²SCAN+rVV10 at 250 °C its H could return within a second, so its rate holds only if that H is carried off.", "Its reaction energy is that of a lower form of the product, to which no way was calculated."]}}, "log10_rate_of_the_fastest_reaction_per_site_per_second": {"r²SCAN+rVV10": [-15.0, -11.9, -9.8], "rev-vdW-DF2": [-14.4, -11.4, -9.4], "optB88-vdW": [-13.3, -10.5, -8.7], "spread": [1.7, 1.4, 1.1]}, "other_reactions": [{"equation": "SiMe₃(NMe₂) → SiMe₃* + NMe₂*, with further changes of bonds", "doubts": ["Some of these results are doubtful; see the notes after them."], "r²SCAN+rVV10": {"reaction_energy_eV": 1.11}, "notes_on_the_results": {"doubts": ["At 250 °C its product mostly falls back.", "Bonds other than its own changed too, and the energies include that.", "Its product is a neutral SiC₃H₁₀ with no bond to the face, which could desorb. That wasn't calculated, so its rate isn't that of anything's staying, and leaves out any escape before that product falls back."]}}]}, "SiOCH": {"cell": "1.45 nm², 109 atoms before the gas, 1×1 k-points and 540 eV", "whole_molecule": {"held_by": "1 hydrogen bond between its N and the face's H", "shortest_distances_Å": {"its N to the face's H": 1.68}, "bader_charge_of_the_bound_molecule_e": 0.08, "binding_energy_eV": {"r²SCAN+rVV10": -0.84, "rev-vdW-DF2": -0.79, "optB88-vdW": -0.98, "HSE06-D3(BJ)": -0.88, "ωB97M-V": -0.82, "spread": "0.19 eV (23%)"}, "vibrations": "calculated", "desorption": {"log10_prefactor_per_second_at_250_C": 18.2, "log10_rate_constant_per_second": {"r²SCAN+rVV10": [9.3, 11.0, 12.2], "rev-vdW-DF2": [9.9, 11.5, 12.6], "optB88-vdW": [7.6, 9.7, 11.0], "HSE06-D3(BJ)": [8.8, 10.6, 11.8], "ωB97M-V": [9.5, 11.2, 12.3], "spread": [2.3, 1.8, 1.6]}}}, "fastest_reaction_by_r²SCAN+rVV10_at_250_C": {"equation": "O–H* + SiMe₃(NMe₂) → O–SiMe₃* + HNMe₂", "sort": "exchange of its NMe₂ with the face's O–H", "lengths_at_its_top_Å": {"O–H, parting": 1.65, "H–N, forming": 1.05, "Si–O, forming": 2.31}, "barrier_eV": {"r²SCAN+rVV10": 0.56, "rev-vdW-DF2": 0.52, "optB88-vdW": 0.49, "HSE06-D3(BJ)": 0.58, "ωB97M-V": 0.5, "spread": "0.09 eV (16%)"}, "top_eV": {"r²SCAN+rVV10": -0.28, "rev-vdW-DF2": -0.27, "optB88-vdW": -0.49, "HSE06-D3(BJ)": -0.3, "ωB97M-V": -0.32, "spread": "0.22 eV (79%)"}, "reaction_energy_with_the_by_product_in_the_gas_eV": {"r²SCAN+rVV10": -1.0, "rev-vdW-DF2": -0.93, "optB88-vdW": -1.06, "HSE06-D3(BJ)": -1.07, "ωB97M-V": -1.02, "spread": "0.14 eV (14%)"}, "desorption_barrier_of_the_by_product_eV": {"r²SCAN+rVV10": 0.41, "rev-vdW-DF2": 0.4, "optB88-vdW": 0.57, "HSE06-D3(BJ)": 0.46, "ωB97M-V": 0.45, "spread": "0.17 eV (41%)"}, "vibrations": "calculated", "log10_prefactor_per_second_at_250_C": 11.9}, "log10_rate_of_the_fastest_reaction_per_site_per_second": {"r²SCAN+rVV10": [0.6, 0.3, 0.0], "rev-vdW-DF2": [0.5, 0.2, 0.0], "optB88-vdW": [3.0, 2.2, 1.7], "HSE06-D3(BJ)": [0.8, 0.4, 0.2], "ωB97M-V": [1.1, 0.6, 0.4], "spread": [2.5, 2.0, 1.7]}}}, "inhibitor_layers": {"H-covered Co": {"no_layer": "No layer was built, since by r²SCAN+rVV10 the whole molecule leaves within a second even at 100 °C, and no reaction that was found would leave a lasting product within an hour at 1 kPa and up to 400 °C."}, "SiOCH": {"form": "a layer of SiC₃H₉ from SiMe₃(NMe₂), held by Si–O bonds, in place of some of the face's H (SiMe₃(NMe₂) + H* → SiC₃H₉* + C₂H₇N)", "doubts": ["Some of these results are doubtful; see the notes after them."], "molecules_in_the_cell": 1, "molecules_per_nm2": 0.7, "height_Å": 3.1, "bonds_to_the_face": {"Si–O": {"for_each_molecule": 1.0, "mean_Å": 1.65}}, "share_of_the_face_hidden_from_above": 0.2, "widest_opening_from_above_Å": 10.4, "face's_protons_left_in_the_cell": {"O–H": 1}, "energy_of_adding_the_first_eV": {"r²SCAN+rVV10": -1.0, "rev-vdW-DF2": -0.94, "optB88-vdW": -1.09, "HSE06-D3(BJ)": -1.1, "ωB97M-V": -1.03, "spread": "0.16 eV (16%)"}, "loss_by_H₂": {"equation": "C₃H₉Si* + H₂ → C₃H₁₀Si + H*", "top_eV": {"r²SCAN+rVV10": 2.55, "rev-vdW-DF2": 2.48, "optB88-vdW": 2.53, "HSE06-D3(BJ)": 2.57, "ωB97M-V": 2.67, "spread": "0.19 eV (7%)"}, "reaction_energy_with_the_by_product_in_the_gas_eV": {"r²SCAN+rVV10": 1.37, "rev-vdW-DF2": 1.31, "optB88-vdW": 1.5, "HSE06-D3(BJ)": 1.38, "ωB97M-V": 1.38, "spread": "0.19 eV (14%)"}, "vibrations": "calculated", "log10_rate_per_molecule_per_second": {"r²SCAN+rVV10": [-27.3, -21.4, -17.4], "rev-vdW-DF2": [-26.5, -20.7, -16.8], "optB88-vdW": [-27.1, -21.2, -17.2], "HSE06-D3(BJ)": [-27.5, -21.5, -17.5], "ωB97M-V": [-28.8, -22.6, -18.4], "spread": [2.3, 1.9, 1.6]}}, "notes_on_the_results": {"doubts": ["The layer that we call full hides 20% of the face, not counting the face's own groups, and has an opening 10.4 Å wide. One more molecule can be added, and only our criterion on its energy stops the layer there."]}}}, "precursor_on_a_full_layer": {"SiOCH": {"cell": "1.45 nm², with 121 atoms in the slab and its layer, 1×1 k-points and a cutoff of 540 eV", "whole_molecule": {"held_by": "no bond or hydrogen bond, going by distances", "shortest_distances_Å": {"its C to the face's H": 2.61}, "height_of_its_Ru_above_the_undisturbed_layer's_highest_heavy_atom_Å": 0.3, "bader_charge_of_the_bound_molecule_e": 0.01, "binding_energy_eV": {"r²SCAN+rVV10": -0.72, "rev-vdW-DF2": -0.67, "optB88-vdW": -0.98, "HSE06-D3(BJ)": -0.82, "ωB97M-V": -0.82, "spread": "0.31 eV (43%)"}, "vibrations": "estimated", "desorption": {"log10_prefactor_per_second_at_250_C": 18.2, "log10_rate_constant_per_second": {"r²SCAN+rVV10": [10.9, 12.4, "at once"], "rev-vdW-DF2": [11.6, 12.9, "at once"], "optB88-vdW": [7.9, 9.9, 11.2], "HSE06-D3(BJ)": [9.7, 11.4, 12.5], "ωB97M-V": [9.7, 11.4, 12.5], "spread": [3.7, 3.0, null]}}}, "fastest_reaction_by_r²SCAN+rVV10_at_250_C": {"equation": "O–H* + Ru(EtCp)₂ → O–Ru(EtCp)* + EtCpH", "sort": "exchange of its EtCp with the face's O–H", "lengths_at_its_top_Å": {"O–H, parting": 1.26, "H–C, forming": 1.35, "Ru–O, forming": 2.14}, "barrier_eV": {"r²SCAN+rVV10": 2.51, "rev-vdW-DF2": 2.48, "optB88-vdW": 2.36, "HSE06-D3(BJ)": 2.73, "ωB97M-V": 2.84, "spread": "0.48 eV (19%)"}, "top_eV": {"r²SCAN+rVV10": 1.79, "rev-vdW-DF2": 1.81, "optB88-vdW": 1.38, "HSE06-D3(BJ)": 1.9, "ωB97M-V": 2.01, "spread": "0.63 eV (35%)"}, "reaction_energy_with_the_by_product_in_the_gas_eV": {"r²SCAN+rVV10": 2.46, "rev-vdW-DF2": 2.47, "optB88-vdW": 2.09, "HSE06-D3(BJ)": 2.47, "ωB97M-V": 2.47, "spread": "0.38 eV (15%)"}, "desorption_barrier_of_the_by_product_eV": {"r²SCAN+rVV10": 1.43, "rev-vdW-DF2": 1.43, "optB88-vdW": 1.5, "HSE06-D3(BJ)": 1.28, "ωB97M-V": 1.28, "spread": "0.22 eV (15%)"}, "vibrations": "estimated", "log10_prefactor_per_second_at_250_C": 12.8}, "log10_rate_of_the_fastest_reaction_per_site_per_second": {"r²SCAN+rVV10": [-24.7, -19.2, -15.8], "rev-vdW-DF2": [-24.7, -19.3, -16.0], "optB88-vdW": [-20.2, -15.6, -12.7], "HSE06-D3(BJ)": [-24.8, -19.7, -16.6], "ωB97M-V": [-25.2, -20.5, -17.4], "spread": [5.0, 4.9, 4.7]}}}, "precursor_on_a_layer_with_one_molecule_missing": {"SiOCH": "The cell holds one molecule, so this is the clean surface."}, "comparison": {"about": "These are calculated steps on ideal slabs, and no forecast of whether or where a film grows, even where the methods agree. A rule that we built on such steps called 22 of 50 published cases of selective deposition rightly (44%), where always saying “no selectivity” gets 25. What follows comes from the same states as the rates above. The precursor's uptake is how often an empty site gains it for at least a second. Where the bound molecule stays that long, every collision is assumed to count, less any that a calculated saddle before that state turns back. Otherwise it's the collisions times the chance of its likeliest reaction that leaves its central atom there. It has a range where a product can fall back or carry that atom off, or where the whole molecule, if it ignored its neighbours, would fill most sites but leaves within a second, as the further step that uses that state up takes a second or no time. Where r²SCAN+rVV10 has a by-product leave within that second, its calculated exit is the further step, and gives no range. By our own criterion the inhibitor stays where a lone molecule takes the layer's form within 100 s at 100 Pa, and then can't return to the gas within a second. A form that loses an H to a metal, or an acidic one to a bare metallic nitride's N or a metal's adsorbed O (whose hop to the metal is assumed), stays instead unless it's over 0.2 eV uphill in free energy, with that H adsorbed or gone as H₂ at 0.1 Pa, and always where we lack the H's energy. The layer is then taken to be complete, unless heat removes one of its molecules, or takes one over the top of a scission on a metal (other than a β hydrogen's), within a second, which may only thin it, and the precursor then has no rate. Nor has it where a form that wouldn't last crosses such a top, or loses one of two fragments other than H, sooner than it returns to the gas. Otherwise, where no form stays the surface is taken to be clean, though a few molecules may still break there, and where only another form does, whose layer wasn't calculated, the precursor has no rate. A layer is full by our own cut-off on what a further molecule gains, and a missing molecule's site is as it was before the inhibitor came. Further bonds, cross-links and reactions of a molecule's leftover ligands are left out, and only a few sorts of loss were searched. A form that has given off a by-product is assumed not to return, though on a hydroxylated oxide it might, by taking a neighbouring OH's proton.", "the_inhibitor's_fate": {"H-covered Co": {"r²SCAN+rVV10": ["doesn't stay", "doesn't stay", "doesn't stay"], "rev-vdW-DF2": ["doesn't stay", "doesn't stay", "doesn't stay"], "optB88-vdW": ["doesn't stay", "doesn't stay", "doesn't stay"]}, "SiOCH": {"note": "These leave out its decomposition, which has no calculated rate.", "r²SCAN+rVV10": ["stays", "stays", "stays"], "rev-vdW-DF2": ["stays", "stays", "stays"], "optB88-vdW": ["stays", "stays", "stays"], "HSE06-D3(BJ)": ["stays", "stays", "stays"], "ωB97M-V": ["stays", "stays", "stays"]}}, "log10_of_the_precursor's_uptake_on_H-covered Co_over_that_on_SiOCH": {"without the inhibitor": {"r²SCAN+rVV10": ["2.5 to 6.5", 4.5, 3.0], "rev-vdW-DF2": ["1.2 to 4.2", 2.4, 1.4], "optB88-vdW": ["-1.3 to 18.1", 1.1, 0.2], "spread": [13.9, 3.4, 2.8]}}, "at_250_C": {"the inhibitor": "By r²SCAN+rVV10, on H-covered Co the inhibitor doesn't stay, and on SiOCH it stays. On SiOCH one more molecule would still lower the free energy, by about 0.4 eV, so a real layer may be denser, and may block better. On SiOCH the layer that we call full hides only 20% of the face, not counting any groups of the face's own. On SiOCH no rate is given for the layer's loss by heat.", "without the inhibitor": "By r²SCAN+rVV10, on H-covered Co the precursor is taken up by reacting (Ru(EtCp)₂ → C₁₄H₁₇Ru* + H*, by C–H scission), at about 10^-10 s⁻¹. On H-covered Co that holds only if the H that it loses doesn't return, which is unlikely unless it reacts further, as the step is uphill in free energy even with that H gone as H₂. On H-covered Co every H is taken to stay, but some may leave as H₂ at this temperature, and the uptake at the freed atoms, which is left out, could be far faster and so overturn any lead of the other face's. On SiOCH the precursor is taken up by reacting (O–H* + Ru(EtCp)₂ → O–Ru(EtCp)* + EtCpH), at under 10^-10 s⁻¹. On SiOCH part of that reaction's way has no calculated top, so the rate may be too high. Its calculated uptake is at least tenfold faster on H-covered Co by all 3 methods. It's under 10^-4 s⁻¹ on both by all 3 methods."}}, "run_times": {"about": "Measured hours of all the calculations that this pair draws on, most of which other records share. A card is a GPU.", "programs": ["dft", "dft", "PET-MAD-S 1.6.0", "PET-OMat-S 1.0.0", "simple-dftd3 1.7"], "r²SCAN+rVV10": {"core_hours": 2066.8, "card_hours": 0.04}, "rev-vdW-DF2": {"core_hours": 36.27}, "optB88-vdW": {"core_hours": 42.15}, "HSE06-D3(BJ)": {"core_hours": 0.42, "card_hours": 0.15}, "ωB97M-V": {"core_hours": 1.03, "card_hours": 0.32}, "searches, and other runs": {"core_hours": 366.9, "card_hours": 0.11}}}